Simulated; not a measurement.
{"material": "amorphous SiO₂/largely crystalline HfO₂ with an oxide layer of 50% Ca and 50% Mg, at 10.9×10¹⁴ cations/cm²", "family": "thinner and thicker dipole layers between amorphous silica and largely crystalline hafnia", "design": {"dopant": "Ca", "codopant": "Mg", "share": 50, "cations": 12}, "added_cations_1e14_per_cm2": {"Ca": 5.44, "Mg": 5.44}, "method": "Learned potentials made this structure. NEP89 quenched the two films, and PET-MAD relaxed them, and then, with every mass set to 25 u, melted the middle of the stack at 5000 K, held it at 3200 K for 4.5 ps, cooled it to 1400 K in 9 ps and then to 100 K, and relaxed it. r²SCAN at 500 eV (PAW, Γ point, dipole correction) then relaxed it for up to 12 steps, towards 0.12 eV/Å. Atoms tagged 0 stayed where the potentials put them, and those tagged 2 moved as one body. The undoped stacks' and crystalline oxides' values were calculated beforehand in the DFT code, with the same PAW files. A threshold shift is the vacuum step of a blank, which is the same stack with a layer of HfO₂, less this stack's. The blank's layer has as many cations as this one. What HSE06 adds to the blank is taken from a blank with eight. No cell was tested for whether bonds still join the silica to the hafnia.", "check_against_measurements": "At this dose the method failed its check. With La, Al and Y, mean shifts from the blank were 0.37 V off, where predicting no shift gives 0.29, though the three came out in the measured order. From the stack with no layer, which wasn't the check's zero, they were 0.20 V off. The measured values were interpolated or scaled from other doses, and the other elements and quantities are unchecked at this one. No measured shift was compared for Ca. Measured with Mg alone, in other stacks: −0.2 V (Ritzenthaler et al., ICICDT 2015) and −0.5 V (Sato et al., VLSI Symposium 2008), both at unknown doses.", "limits": "There is no silicon channel, gate metal or fixed charge, and the layer was put at the interface by hand. The potentials have no explicit long-range electrostatics. PET-MAD's energies favour large dipoles more than r²SCAN's do, so it probably exaggerates differences between layers. The slab's free faces can set its gap. The melt's height is fixed by an assumed volume for each oxide, which the added thickness mostly repeats.", "note": "This is one small glass. Its step scatters from glass to glass by 0.6 to 1.2 V, depending on the layer, so only the mean of many is a prediction. A state's shares are as the DFT code divides it among the atoms, and another division would give other shares.", "zero_of_the_shifts": "The blank only adds HfO₂ to HfO₂, which should shift nothing, yet its vacuum step lies 0.41 ± 0.05 V from that of the stack with no layer, for an unknown cause. So the zero of these shifts is unsure by about that much, and those from the blank were mostly more negative than the measured ones.", "threshold_shift_of_all_cells_V": {"mean": -1.0, "standard_error": 0.08, "cells": 127, "mean_from_the_stack_with_no_layer": -0.579}, "r2SCAN": {"vacuum_step_hafnia_less_silica_eV": 0.443, "slab_gap_eV": 3.147, "highest_filled_state_shares": {"Si": 0.01, "O": 0.93, "Hf": 0.03, "Mg": 0.02, "Ca": 0.02}, "lowest_empty_state_shares": {"Si": 0.19, "O": 0.69, "Hf": 0.01, "Mg": 0.03, "Ca": 0.08}, "threshold_shift_V": -2.106, "largest_force_left_eV_per_angstrom": 0.114, "dopants": {"Ca": {"effective_coordination_number": 4.38, "oxygen_bond_angstrom": 2.321, "share_of_its_oxygens_on_Si": 0.7, "share_of_its_oxygens_on_Hf": 0.37}, "Mg": {"effective_coordination_number": 4.06, "oxygen_bond_angstrom": 1.986, "share_of_its_oxygens_on_Si": 0.61, "share_of_its_oxygens_on_Hf": 0.39}}, "Si_O_Si_bridges": 38, "oxygens_on_one_Si": 20, "O_O_bonds": 0}, "structure_from_the_learned_potentials": {"cell_angstrom": [10.5, 10.5, 29.0], "elements": "Si O O Si O O O O O O O O O O Si O O O O Si O Si O Si O O O Si O O Si O Si Si O O O O O Si O O Si Si Si Si Si O O O O O O Si Si O O O Si Si Si Si O O O O O O Si Si O O O O O Hf O O Hf Hf O O O Hf Hf O Hf O Hf O O Hf O O O O O O O O O O Hf Hf O Hf O Hf Hf Hf O O Hf O O O O O O O O Hf O O O O O O Hf O O Hf O Hf Hf O Hf O Hf Hf Hf O O O Mg O O Ca Ca Mg Ca O O O O O Ca Ca Mg O Mg Mg Ca O O O O Mg", "tags": "011000001100101101111111010100100110011011101011111001101100001100000110122221121212221222111222221221211121111121112211121121211222111122212122111111111111111111111111", "positions_angstrom": [[5.218, 5.362, 7.911], [3.09, 8.437, 15.57], [8.314, 3.542, 9.34], [4.324, 3.213, 6.023], [1.137, 1.319, 5.838], [6.629, 0.207, 6.041], [0.399, 10.289, 7.993], [4.559, 6.758, 7.352], [3.018, 2.588, 9.981], [2.688, 10.153, 13.384], [2.836, 3.386, 5.381], [2.194, 7.564, 6.568], [0.816, 8.445, 10.01], [7.838, 1.337, 8.158], [2.034, 3.626, 9.145], [9.368, 5.92, 9.869], [4.456, 1.588, 6.151], [9.03, 9.495, 9.601], [6.926, 7.056, 11.545], [7.684, 3.232, 14.494], [5.654, 5.582, 9.401], [4.529, 9.686, 9.358], [5.809, 2.628, 9.856], [4.457, 2.789, 10.822], [0.028, 6.51, 5.42], [9.986, 0.571, 11.847], [10.154, 7.907, 7.574], [1.781, 7.488, 16.131], [5.563, 3.87, 5.146], [4.366, 4.037, 7.445], [9.788, 1.519, 13.28], [4.326, 9.26, 6.2], [7.028, 4.199, 5.848], [9.555, 4.577, 9.024], [9.601, 7.033, 12.376], [3.38, 8.829, 8.564], [7.637, 2.713, 6.057], [5.666, 8.611, 9.945], [4.6, 1.942, 12.185], [1.472, 2.885, 6.117], [5.251, 8.709, 12.683], [8.119, 9.303, 11.994], [8.149, 7.719, 12.513], [0.607, 7.782, 6.25], [3.187, 5.537, 11.023], [0.201, 0.11, 6.371], [8.719, 10.375, 10.979], [1.777, 5.739, 11.79], [9.906, 0.626, 14.641], [6.257, 3.812, 14.115], [3.864, 10.349, 10.643], [1.792, 2.91, 7.709], [9.182, 0.542, 6.06], [5.426, 7.79, 11.401], [7.374, 2.203, 9.484], [9.522, 5.233, 7.47], [4.138, 4.278, 11.574], [0.577, 2.534, 13.348], [10.381, 8.952, 8.806], [7.81, 1.194, 6.556], [5.103, 0.162, 6.593], [3.623, 8.076, 7.139], [0.441, 3.848, 9.521], [7.762, 1.128, 10.652], [5.194, 0.178, 8.2], [0.514, 9.245, 5.536], [6.644, 5.122, 7.143], [0.252, 3.848, 5.644], [9.777, 5.136, 5.882], [3.19, 9.986, 14.934], [2.735, 5.091, 9.466], [8.309, 4.967, 5.161], [7.228, 4.654, 20.233], [5.433, 8.51, 22.029], [5.434, 5.791, 21.844], [1.937, 7.045, 23.426], [1.936, 5.792, 21.844], [5.187, 7.389, 18.101], [8.909, 6.225, 19.734], [5.431, 1.79, 23.418], [5.192, 9.911, 18.117], [3.682, 0.497, 23.782], [0.434, 1.97, 19.574], [7.182, 9.627, 22.315], [0.184, 4.382, 22.332], [1.931, 3.265, 22.036], [3.657, 8.609, 18.613], [7.18, 2.937, 23.852], [8.93, 1.79, 23.42], [8.933, 3.268, 22.039], [9.517, 10.357, 17.886], [1.558, 2.108, 15.108], [7.102, 1.935, 20.09], [7.182, 8.191, 23.848], [1.927, 0.541, 21.831], [8.937, 5.796, 21.85], [8.93, 0.543, 21.831], [1.935, 8.512, 22.028], [0.359, 2.656, 16.559], [0.181, 2.936, 23.854], [5.432, 0.539, 21.83], [3.557, 7.176, 20.003], [3.683, 4.38, 22.325], [1.992, 0.732, 19.8], [0.09, 9.928, 20.206], [5.375, 5.992, 19.678], [3.685, 8.193, 23.847], [1.976, 5.856, 19.689], [7.121, 3.363, 18.662], [0.034, 3.553, 18.407], [7.081, 7.138, 19.828], [8.801, 2.288, 18.245], [5.434, 7.043, 23.427], [7.214, 9.768, 16.449], [3.744, 9.88, 20.251], [2.001, 9.854, 18.352], [7.18, 0.495, 23.787], [3.686, 5.748, 23.799], [8.939, 7.776, 18.327], [7.289, 9.926, 19.863], [3.703, 4.664, 20.153], [3.684, 9.628, 22.311], [5.679, 4.709, 18.134], [8.837, 4.881, 18.091], [7.184, 5.748, 23.805], [1.786, 4.498, 18.182], [8.934, 8.514, 22.037], [0.088, 4.677, 20.179], [8.903, 0.731, 19.663], [5.434, 3.264, 22.033], [0.191, 5.749, 23.808], [1.93, 1.79, 23.419], [7.544, 2.153, 15.73], [5.409, 0.779, 19.617], [6.969, 8.453, 18.047], [7.212, 7.173, 16.514], [0.185, 9.63, 22.313], [0.178, 0.495, 23.788], [8.936, 7.047, 23.433], [0.212, 8.759, 18.414], [7.183, 4.382, 22.33], [2.201, 7.242, 17.743], [3.681, 2.937, 23.848], [0.188, 8.193, 23.846], [4.548, 0.028, 12.61], [1.416, 6.266, 15.205], [8.746, 4.443, 14.886], [7.404, 6.86, 9.271], [5.815, 8.214, 14.994], [4.508, 3.399, 13.594], [9.004, 8.959, 15.446], [5.727, 2.007, 17.919], [2.34, 0.48, 15.865], [4.092, 6.873, 11.209], [3.122, 3.198, 14.957], [7.747, 7.778, 14.033], [3.822, 3.477, 17.91], [1.752, 10.138, 11.353], [9.207, 1.347, 16.497], [0.351, 7.161, 19.76], [0.317, 6.732, 10.9], [6.05, 0.803, 16.322], [0.244, 5.226, 13.695], [3.589, 1.825, 19.461], [0.48, 8.45, 16.354], [4.777, 10.408, 14.905], [8.422, 2.381, 13.231], [8.148, 5.588, 16.328]]}, "structure_after_r2SCAN": {"cell_angstrom": [10.5, 10.5, 29.0], "elements": "Si O O Si O O O O O O O O O O Si O O O O Si O Si O Si O O O Si O O Si O Si Si O O O O O Si O O Si Si Si Si Si O O O O O O Si Si O O O Si Si Si Si O O O O O O Si Si O O O O O Hf O O Hf Hf O O O Hf Hf O Hf O Hf O O Hf O O O O O O O O O O Hf Hf O Hf O Hf Hf Hf O O Hf O O O O O O O O Hf O O O O O O Hf O O Hf O Hf Hf O Hf O Hf Hf Hf O O O Mg O O Ca Ca Mg Ca O O O O O Ca Ca Mg O Mg Mg Ca O O O O Mg", "tags": "011000001100101101111111010100100110011011101011111001101100001100000110122221121212221222111222221221211121111121112211121121211222111122212122111111111111111111111111", "positions_angstrom": [[5.218, 5.362, 7.911], [3.115, 8.562, 15.361], [8.326, 3.521, 9.354], [4.324, 3.213, 6.023], [1.137, 1.319, 5.838], [6.629, 0.207, 6.041], [0.399, 10.289, 7.993], [4.559, 6.758, 7.352], [2.998, 2.583, 9.963], [2.633, 10.31, 13.235], [2.836, 3.386, 5.381], [2.194, 7.564, 6.568], [0.828, 8.504, 10.006], [7.838, 1.337, 8.158], [2.026, 3.633, 9.138], [9.382, 5.935, 9.842], [4.456, 1.588, 6.151], [8.974, 9.436, 9.526], [6.968, 7.061, 11.42], [7.734, 3.35, 14.152], [5.674, 5.594, 9.388], [4.543, 9.684, 9.337], [5.795, 2.654, 9.779], [4.46, 2.807, 10.764], [0.028, 6.51, 5.42], [9.986, 0.641, 11.583], [10.154, 7.907, 7.574], [1.802, 7.576, 15.85], [5.563, 3.87, 5.146], [4.366, 4.037, 7.445], [9.851, 1.643, 12.978], [4.326, 9.26, 6.2], [7.028, 4.199, 5.848], [9.553, 4.572, 9.034], [9.631, 7.021, 12.305], [3.38, 8.829, 8.564], [7.637, 2.713, 6.057], [5.692, 8.61, 9.862], [4.635, 1.98, 12.121], [1.472, 2.885, 6.117], [5.282, 8.734, 12.564], [8.202, 9.293, 11.981], [8.174, 7.68, 12.43], [0.607, 7.782, 6.25], [3.203, 5.562, 10.939], [0.201, 0.11, 6.371], [8.687, 10.348, 10.892], [1.794, 5.758, 11.686], [9.946, 0.748, 14.327], [6.332, 3.986, 13.759], [3.899, 10.387, 10.595], [1.792, 2.91, 7.709], [9.182, 0.542, 6.06], [5.461, 7.782, 11.313], [7.356, 2.195, 9.479], [9.522, 5.233, 7.47], [4.141, 4.302, 11.48], [0.688, 2.587, 12.998], [10.381, 8.952, 8.806], [7.81, 1.194, 6.556], [5.103, 0.162, 6.593], [3.623, 8.076, 7.139], [0.441, 3.847, 9.521], [7.64, 1.042, 10.603], [5.194, 0.178, 8.2], [0.514, 9.245, 5.536], [6.644, 5.122, 7.143], [0.252, 3.848, 5.644], [9.777, 5.136, 5.882], [3.186, 10.109, 14.762], [2.748, 5.096, 9.386], [8.309, 4.967, 5.161], [7.204, 4.818, 19.834], [5.411, 8.682, 21.634], [5.412, 5.962, 21.45], [1.914, 7.217, 23.032], [1.913, 5.963, 21.45], [5.144, 7.547, 17.732], [8.886, 6.379, 19.36], [5.409, 1.962, 23.023], [5.171, 10.076, 17.755], [3.659, 0.668, 23.388], [0.404, 2.119, 19.167], [7.16, 9.799, 21.92], [0.161, 4.554, 21.938], [1.908, 3.437, 21.641], [3.636, 8.769, 18.275], [7.157, 3.109, 23.457], [8.908, 1.962, 23.026], [8.91, 3.44, 21.645], [9.504, 10.497, 17.487], [1.612, 2.16, 14.816], [7.083, 2.102, 19.708], [7.16, 8.363, 23.454], [1.904, 0.713, 21.437], [8.915, 5.968, 21.456], [8.907, 0.715, 21.437], [1.913, 8.684, 21.634], [0.372, 2.803, 16.159], [0.158, 3.108, 23.459], [5.409, 0.711, 21.436], [3.549, 7.343, 19.662], [3.66, 4.552, 21.93], [1.973, 0.902, 19.412], [0.059, 10.096, 19.817], [5.348, 6.138, 19.286], [3.662, 8.365, 23.452], [1.969, 6.011, 19.302], [7.109, 3.522, 18.283], [0.02, 3.723, 18.026], [7.042, 7.294, 19.484], [8.781, 2.449, 17.845], [5.411, 7.215, 23.033], [7.174, 9.865, 16.092], [3.73, 10.072, 19.867], [1.971, 9.978, 18.011], [7.157, 0.667, 23.393], [3.664, 5.92, 23.405], [8.914, 7.966, 18.02], [7.275, 10.095, 19.478], [3.69, 4.823, 19.74], [3.662, 9.8, 21.916], [5.68, 4.867, 17.714], [8.829, 5.041, 17.703], [7.162, 5.92, 23.41], [1.764, 4.649, 17.791], [8.912, 8.686, 21.642], [0.061, 4.828, 19.781], [8.894, 0.898, 19.274], [5.411, 3.436, 21.638], [0.169, 5.921, 23.413], [1.907, 1.962, 23.024], [7.546, 2.226, 15.323], [5.374, 0.962, 19.238], [6.939, 8.619, 17.775], [7.188, 7.283, 16.316], [0.162, 9.802, 21.918], [0.156, 0.667, 23.393], [8.914, 7.218, 23.038], [0.197, 8.895, 18.087], [7.16, 4.554, 21.935], [2.186, 7.353, 17.453], [3.658, 3.109, 23.454], [0.166, 8.364, 23.452], [4.586, 0.067, 12.53], [1.572, 6.341, 14.908], [8.788, 4.532, 14.603], [7.441, 6.867, 9.172], [5.78, 8.281, 14.874], [4.556, 3.491, 13.465], [8.986, 9.078, 15.19], [5.725, 2.167, 17.532], [2.382, 0.608, 15.716], [4.114, 6.888, 11.127], [3.188, 3.257, 14.822], [7.718, 7.676, 13.926], [3.804, 3.629, 17.444], [1.758, 10.344, 11.216], [9.222, 1.494, 16.142], [0.332, 7.309, 19.411], [0.349, 6.778, 10.848], [6.054, 0.918, 16.008], [0.28, 5.258, 13.549], [3.556, 1.988, 19.019], [0.476, 8.505, 16.005], [4.766, 10.524, 14.645], [8.514, 2.544, 12.882], [8.066, 5.709, 15.962]]}, "run_times": ["melt and quench of 2 cells with the learned potential PET-MAD, 64 runs (168 atoms): 3,122 to 6,261 s each on 4 vCPUs (AMD EPYC, Intel Xeon).", "r²SCAN relaxation, 127 runs (168 atoms): 114 to 1,164 s each on 16 vCPUs (AMD EPYC, Intel Xeon).", "HSE06 single point, 4 runs (168 atoms): 612 to 856 s each on 16 vCPUs (AMD EPYC, Intel Xeon)."]}